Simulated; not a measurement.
{"formula": "Ti5Ge3", "space_group": "P6_3/mcm", "property": "relaxed structure and ground state", "method": {"name": "B3LYP", "program": "dft", "in_general": "The crystal is relaxed with density functional theory in a plane-wave PAW code, using B3LYP, a hybrid functional that was fitted to molecules, with a fifth of exact exchange, with spin. DFT starts from a learned potential's guess (PET-MAD or PET-OMat) where that lies near the starting structure, and from the starting structure too where the guess goes far. A few collinear magnetic orders are tried wherever a moment survives, and the relaxation keeps the starting symmetry unless such an order lowers it. All this is at 0 K, for perfectly ordered crystals, without zero-point energy, spin–orbit coupling, a Hubbard U or long-range dispersion forces. Here r²SCAN relaxes each crystal first and searches its magnetic orders. B3LYP then relaxes it again on a coarser k-mesh, and its energy is corrected to the usual mesh by the change that r²SCAN shows between the two. In HSE06, where we tested it, that leaves an error of about 2 meV per atom in an insulator, and up to 20 in a metal. Where both functionals give a crystal no moments and a gap of over 0.15 eV, and r²SCAN shows that the coarser mesh displaces its structure, that is corrected in the same way."}, "notes": ["B3LYP began from r²SCAN's result, and ran on a coarser k-mesh. Its energy is corrected to the usual mesh by the change that r²SCAN shows between the two, which in a metal leaves it uncertain by 5 to 20 meV per atom."], "structure": {"cell": {"a": 7.584, "c": 5.237}, "sites": [["Ti", "4d", "1/3", "2/3", 0], ["Ti", "6g", 0.2518, 0, 0.25], ["Ge", "6g", 0.6121, 0, 0.25]], "relaxed_in": "B3LYP", "starting_structure": "a measured one from the Crystallography Open Database", "before_relaxation": {"space_group": "P6_3/mcm", "cell": {"a": 7.537, "c": 5.223}, "sites": [["Ti", "4d", "1/3", "2/3", 0], ["Ti", "6g", 0.23, 0, 0.25], ["Ge", "6g", 0.6, 0, 0.25]]}}, "values": {"volume_Å3_per_atom": 16.3, "density_g_per_cm3": 5.82, "band_gap_eV": 0.0, "magnetic_order": "none"}, "measured": ["Measured at an unlisted temperature: a = 7.537 Å and c = 5.223 Å (Journal of Metals 3, 772, 1951; COD 1539020). The relaxed volume is 1.5% larger. In the measured cell, the relaxed fractional coordinates put every atom within 0.17 Å of its measured place."], "notes_on_the_results": {"notes": ["Relaxed Ti₅Ge₃: space group P6_3/mcm, 16 atoms in the primitive cell, 16.30 Å³ per atom, 5.82 g/cm³", "Neighbours: Ti1 has 8 Ti (2 at 2.62 and 6 at 3.17 Å) and 6 Ge at 2.69 Å. Ti2 has 5 Ge (2 at 2.59, 1 at 2.73 and 2 at 2.81 Å) and 10 Ti (4 at 3.17, 4 at 3.24 and 2 at 3.31 Å). Ge has 9 Ti at 2.59 to 2.81 Å. The shortest Ge–Ge distance is 3.12 Å.", "Formation energy: −0.629 eV per atom, from hcp Ti (space group P6_3/mmc) and Ge (space group Fd-3m).", "Magnetism: no moments. No lower state with moments came from a search in r²SCAN, or from a start with high spins in B3LYP.", "r²SCAN had relaxed the crystal to 16.02 Å³ per atom.", "Band gap (B3LYP): none, so it is a metal."]}, "run_times": {"this_calculation": ["r²SCAN single point, 12 runs (16 atoms): from 6 s (80 k-points) to 38 s (175 k-points, spin-polarised, light settings) on 4 vCPUs (AMD EPYC), summing to 3.8 min.", "r²SCAN single point, 3 runs (spin-polarised, light settings): from 9 s (16 atoms, 175 k-points) to 50 s (32 atoms, 100 k-points) on 16 vCPUs (AMD EPYC), summing to 96 s.", "r²SCAN relaxation (16 atoms, 175 k-points, 5 steps): 8 s on 16 vCPUs (AMD EPYC).", "B3LYP single point (16 atoms, 80 k-points): 3.3 min on 16 vCPUs (Intel Xeon).", "B3LYP single point, 2 runs (16 atoms, 80 k-points, spin-polarised): 2.6 to 5.0 min each on 32 vCPUs (AMD EPYC).", "B3LYP relaxation (16 atoms, 80 k-points, 4 steps): 9.2 min on 16 vCPUs (Intel Xeon).", "Together these used 8.1 vCPU-hours."]}}